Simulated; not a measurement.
{"formula": "NbSiAs", "space_group": "P4/nmm", "property": "Seebeck coefficient against doping and temperature", "of": {"carriers": "electrons"}, "method": {"name": "Boltzmann equation at a constant relaxation time, on HSE06's bands with spin–orbit coupling, as our own script fitted them to its levels and r²SCAN's", "program": "The DFT code and BoltzTraP2 26.3.1", "known_error": "In our tests on five undoped semimetals at 300 K, it had the wrong sign in two, and missed the measured coefficients by 8 to 79 μV/K, while it gave another, Fe₂VAl, a false gap of about 1 eV. In later tests with the DFT code on ScAs and WSi₂, whose bands overlap by over 1 eV, it had the right signs, and missed their small coefficients by up to 7 μV/K. Our only test on a doped crystal whose bands overlap by over 0.1 eV in r²SCAN was Cu₃SbSe₄, which is really a semiconductor, and there it missed measured coefficients by up to 370 μV/K."}, "notes": ["Each mass is that of one parabolic band with as many electrons and the same conductivity or Seebeck coefficient. Those are of the electrons alone, and count the undoped crystal's own among them.", "The values without an axis are for grains of all orientations side by side.", "While one sign of carrier conducts, the coefficient depends on how the relaxation time changes with energy, and not on its length. The second set of values has scattering in proportion to the density of states, which in doped crystals missed measurements by more, nearly always falling short, and sometimes had the wrong sign. Among undoped semimetals it had the measured sign in CoSi, NbP, NbAs, TaAs and ScAs, but on r²SCAN's bands not in Fe₂VAl.", "Doping only moves the Fermi level in the static crystal's bands, which is crude at 10²¹ per cm³. Phonon drag and polarons are left out, and whether the crystal can be so doped or so heated isn't calculated."], "caution": "Some of these results are doubtful; see the notes after them.", "values": {"net_doping_per_cm3": [1e+18, 1e+19, 1e+20, 1e+21], "seebeck_coefficient_microvolt_per_K": {"300 K": [2, 2, -3, -31], "600 K": [-10, -10, -14, -37], "900 K": [-16, -16, -19, -37]}, "seebeck_coefficient_with_scattering_by_density_of_states_microvolt_per_K": {"300 K": [-9, -8, -6, -7], "600 K": [-13, -13, -13, -12], "900 K": [-17, -17, -17, -18]}, "seebeck_coefficient_by_axis_microvolt_per_K": {"a": {"300 K": [10, 9, 5, -28], "600 K": [2, 2, -2, -31], "900 K": [-2, -3, -6, -30]}, "c": {"300 K": [-18, -18, -24, -37], "600 K": [-40, -40, -43, -48], "900 K": [-50, -50, -51, -51]}}, "conductivity_over_relaxation_time_1e18_per_ohm_m_s": {"300 K": [84, 84, 84, 120], "600 K": [95, 95, 95, 120], "900 K": [110, 110, 110, 120]}, "conductivity_over_relaxation_time_by_axis_1e18_per_ohm_m_s": {"a": {"300 K": [92, 92, 91, 120], "600 K": [100, 100, 100, 120], "900 K": [110, 110, 110, 120]}, "c": {"300 K": [67, 67, 70, 120], "600 K": [79, 79, 82, 120], "900 K": [88, 88, 90, 120]}}, "undoped_seebeck_coefficient_microvolt_per_K": {"300 K": 2, "600 K": -10, "900 K": -16}, "undoped_seebeck_coefficient_with_scattering_by_density_of_states_microvolt_per_K": {"300 K": -9, "600 K": -13, "900 K": -17}, "undoped_seebeck_coefficient_by_axis_microvolt_per_K": {"a": {"300 K": 10, "600 K": 2, "900 K": -2}, "c": {"300 K": -18, "600 K": -40, "900 K": -50}}, "undoped_conductivity_over_relaxation_time_1e18_per_ohm_m_s": {"300 K": 84, "600 K": 95, "900 K": 110}, "undoped_conductivity_over_relaxation_time_by_axis_1e18_per_ohm_m_s": {"a": {"300 K": 92, "600 K": 100, "900 K": 110}, "c": {"300 K": 67, "600 K": 79, "900 K": 88}}, "undoped_carriers_of_each_sign_per_cm3": {"300 K": 3.6e+20, "600 K": 4.8e+20, "900 K": 6.4e+20}, "fermi_level_above_the_conduction_band_bottom_eV": {"300 K": [0.41, 0.41, 0.42, 0.53], "600 K": [0.41, 0.41, 0.42, 0.52], "900 K": [0.42, 0.42, 0.43, 0.52]}, "conductivity_mass_in_electron_masses": {"300 K": [0.21, 0.21, 0.22, 0.28], "600 K": [0.24, 0.24, 0.25, 0.31], "900 K": [0.29, 0.29, 0.29, 0.35]}, "seebeck_mass_in_electron_masses": {"300 K": [0.81, 0.82, 0.92, 1.4], "600 K": [0.94, 0.95, 0.99, 1.2], "900 K": [0.97, 0.97, 0.99, 1.1]}, "highest_power_factor_over_relaxation_time_1e10_W_per_m_K2_s": {"300 K": 11, "600 K": 16, "900 K": 16}, "doping_at_that_power_factor_per_cm3": {"300 K": 9e+20, "600 K": 1e+21, "900 K": 1e+21}, "seebeck_coefficient_at_that_power_factor_microvolt_per_K": {"300 K": -31, "600 K": -37, "900 K": -37}, "overlap_of_these_bands_eV": 0.81}, "structure": {"origin_choice": 2, "cell": {"a": 3.503, "c": 7.922}, "sites": [["Nb", "2c", 0.25, 0.25, 0.2542], ["Si", "2a", 0.75, 0.25, 0], ["As", "2c", 0.25, 0.25, 0.6134]], "relaxed_in": "r²SCAN", "starting_structure": "a measured one from the Crystallography Open Database"}, "ground_state": {"method": "r²SCAN", "program": "dft", "energy_above_hull_meV_per_atom": 0, "magnetic_order": "none"}, "notes_on_the_results": {"notes": ["The bands are r²SCAN's, corrected by a fit to HSE06's own levels at 100 k-points. Near the edges the fit misses a point that is left out of it by about 14 meV, on average.", "The bands have an overlap of 0.81 eV, against an overlap of 0.78 eV in r²SCAN with spin–orbit coupling. A narrow gap or an overlap can change much with the method, and these results with it.", "Within 0.3 eV of their bottom, the conduction bands have minima at a point near k = (0.18, 0.17, 0) (4 valleys). Here k is in the reciprocal axes of the conventional cell. Valleys with a barrier of under 15 meV between them count as one.", "BoltzTraP2 interpolated the bands from 678 k-points that symmetry leaves distinct, and misses further points in and around the overlap by about 4 meV.", "If the real crystal has a gap, even HSE06 may leave it too narrow or closed, since the structure was relaxed without one, which can move the bonds that set it.", "The undoped crystal's own electrons and holes change the coefficient by 10 μV/K or more up to 10²¹ per cm³ at 300 K, up to 10²¹ at 600 K and up to 10²¹ at 900 K, and the second set's often at heavier doping and lower temperature too. Those values, of which some even have their sign reversed, hang on the overlap, and on giving electrons and holes the same relaxation time.", "The undoped values hang on the overlap, and the coefficient above all on the assumption that electrons and holes have the same relaxation time. At 300 K the two sets disagree even in its sign, so the bands alone don't settle it.", "The highest power factor is sought among the dopings of 10¹⁷ to 10²¹ per cm³ that give the coefficient the carriers' own sign, and leave the Fermi level within 0.5 eV of the overlap. At 600 and 900 K it is still rising at one of those limits. At 300, 600 and 900 K its coefficient is under 100 μV/K in size, so the carriers' own conduction of heat would leave a poor thermoelectric."]}, "run_times": {"this_property": ["r²SCAN+SOC single point with band energies, 10 runs (6 atoms, 576 k-points): from 6 s (bands at 4 k-points) to 19 s (bands at 146 k-points) on 16 vCPUs (AMD EPYC), summing to 2.1 min.", "Gaussian-process model of a hybrid's correction to the bands, 5 runs: 2 to 3 s each on 4 vCPUs (AMD EPYC), summing to 13 s.", "HSE06+SOC single point with band energies, 4 runs (6 atoms, 64 k-points, light settings): from 4.4 min to 5.9 min (both of those: bands at 20 k-points) on 16 vCPUs (AMD EPYC), summing to 21 min.", "BoltzTraP2, band interpolation and Boltzmann transport (6 atoms, 9 bands, 678 irreducible k-points): 29 s on 4 vCPUs (AMD EPYC).", "BoltzTraP2, band interpolation and search for valleys (6 atoms, 9 bands, 678 irreducible k-points): 24 s on 4 vCPUs (AMD EPYC).", "Together these used 6.2 vCPU-hours."]}}